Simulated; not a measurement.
{"formula": "SmPO4", "space_group": "P6_422", "property": "Pockels effect", "method": {"name": "r²SCAN perturbation theory for χ⁽²⁾, the Raman tensors, the Born charges and the vibrations at Γ, in a clamped cell at 0 K and at low optical frequency", "program": "Our DFT code, with our own scripts for combining those by Veithen, Gonze and Ghosez's formula", "known_error": "In our tests on ten bulk crystals with gaps over 1.5 eV in r²SCAN, a main entry was typically 16% from the measured one and 0.6 to 1.3 times it, but three or four times off against films of AlN and GaN, and other entries were rougher."}, "notes": ["r is in Voigt's notation, with x along a and z along c. Symmetry gives the entries that aren't listed, and all change sign in the inverted crystal.", "Each largest value is over all polarisations of the light and directions of the field. The field's sense, which isn't given, is the one that makes r positive, and its parts' signs follow that.", "A field E changes the refractive index n by −n³rE/2.", "The tests that give the known error had no compound of Sm.", "The remaining notes are on the crystal's structure and ground state.", "A real form can lie above another if it is made at high pressure or temperature. DFT can also misrank two forms, as r²SCAN puts rutile above anatase, and hcp Co above bcc.", "Sm is calculated as trivalent, with its 4f electrons held in the core, so their moment and levels are left out. Its PAW file is pslibrary's, regenerated with an added f projector that was set by agreement with VASP.", "Sm's empty 4f level may really lie below the conduction band, and narrow the gap.", "The gap in r²SCAN is usually too narrow, unless a real 4f level lies inside it."], "structure": {"cell": {"a": 7.033, "c": 6.299}, "sites": [["Sm", "3c", 0.5, 0, 0], ["P", "3d", 0.5, 0, 0.5], ["O", "12k", 0.1382, 0.4454, 0.6832]], "relaxed_in": "r²SCAN", "starting_structure": "a measured one from the Crystallography Open Database"}, "values": {"largest_r_pm_per_V": 0.07, "largest_n3r_pm_per_V": 0.33, "largest_n3r_over_the_permittivity_along_the_field_pm_per_V": 0.05, "of_the_largest_r": {"light_polarised": "at θ = 45° from z, at any φ", "field": "at θ = 90° from z and at the light's φ plus 90°", "electrons_part_pm_per_V": 0.0, "ions_part_pm_per_V": 0.07, "clamped_permittivity_along_the_field": 6.99, "vibrations_that_give_most": [{"frequency_cm-1": 229, "part_pm_per_V": -0.63, "kinetic_energy": "74% on O, 13% on Sm and 13% on P"}, {"frequency_cm-1": 164, "part_pm_per_V": 0.44, "kinetic_energy": "52% on O, 25% on Sm and 22% on P"}, {"frequency_cm-1": 258, "part_pm_per_V": 0.43, "kinetic_energy": "73% on O, 14% on Sm and 13% on P"}]}, "r_pm_per_V": {"r41": -0.07}, "electrons_parts_pm_per_V": {"r41": 0.0}, "ions_parts_pm_per_V": {"r41": -0.07}, "refractive_indices_for_light_polarised": {"across c": 1.634, "along c": 1.731}}, "ground_state": {"method": "r²SCAN", "program": "our DFT code", "energy_above_hull_meV_per_atom": 28, "magnetic_order_without_4f_moments": "none"}, "notes_on_the_results": {"notes": ["The electrons' response keeps r²SCAN's own gap, which is about 6.1 eV on its k-mesh, though a mesh can miss the band edges. The cell is clamped, as above its acoustic resonances, so the part that a piezoelectric strain adds is left out.", "An assumed error of 0.06 eV/Å² in the force constants could change the largest r by about 0.03 pm/V.", "The product n³r is largest for about the same light and field as r.", "The ratio of n³r to the clamped permittivity along the field is largest for about the same light and field as r.", "The remaining notes are on the crystal's structure and ground state.", "The crystal's relaxation began in space group P3_121 with 18 atoms in the primitive cell, and ended within 0.03 Å of the higher symmetry of space group P6_422.", "The crystal lies 28 meV per atom above another structure of this formula, a measured one (COD 9001651) in space group P2_1/c."]}, "run_times": {"this_property": ["Our DFT code, r²SCAN DFPT Raman tensors and χ⁽²⁾ with their ground state (18 atoms, 3×3×3 k-mesh, 4×4×4 k-mesh for the field's response in a reduced basis): 9.2 min on 16 vCPUs (AMD EPYC).", "Our DFT code, r²SCAN DFPT Γ-point phonons, permittivity and Born charges with their ground state (18 atoms, 48 k-points): 4.2 min on 16 vCPUs (AMD EPYC).", "Together these used 3.6 vCPU-hours."]}}